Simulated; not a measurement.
{"formula": "Ni5SiP", "space_group": "P4/mmm", "property": "relaxed structure and formation energy", "method": {"name": "r²SCAN", "program": "dft", "known_error": "On alloys and other crystals with few anions or none in our tests, it missed measured formation enthalpies by 0.05 eV per atom and volumes by 1.5% on average. Its competing phases and elements may have used one too. Put on one zero, their energies agreed within 0.13 meV per atom in nine of ten, but about one magnetic run in fifty ended in another state."}, "notes": ["A learned potential took the relaxation's first steps, and DFT finished it. No distortion of lower symmetry was looked for, except any that an order of spins or orbitals brings, so the crystal may be unstable against one.", "The hull is built from a list of measured and predicted phases of these elements, in the same method. Most of those were relaxed by a learned potential and then loosely by DFT, which in a few left the potential's cell as it was.", "In our tests the cohesive energies of 22 transition metals missed by 0.4 eV per atom on average, and a compound carries its elements' errors in proportion.", "The states at the Fermi level are averaged over about 0.1 eV.", "A label such as Ni1 counts that element's sites, in the structure's order.", "The formation energy is relative to ferromagnetic fcc Ni, diamond Si and black P (measured enthalpies usually start from red P or else from white P, which lies higher).", "Our list of phases has no other structure of this formula, so none was compared."], "values": {"formation_energy_eV_per_atom": -0.497, "energy_above_hull_meV_per_atom": 0, "cohesive_energy_eV_per_atom": 4.97, "band_gap_eV": 0.0, "states_at_fermi_level_per_eV_per_atom": 0.6, "unenhanced_sommerfeld_coefficient_mJ_per_K2_per_mol_of_atoms": 1.42, "density_g_per_cm3": 7.66, "volume_Å3_per_atom": 10.91, "magnetic_order": "none", "dimensions_of_bonding": 3, "is_polar": false, "nearest_neighbours_Å": {"Ni–P": 2.22, "Ni–Ni": 2.45, "Ni–Si": 2.45}, "neighbours": {"Ni1": "8 Ni at 2.45 Å and 4 Si at 2.52 Å [cuboctahedron]", "Ni2": "2 P at 2.22 Å (107° apart), 7 Ni (2 at 2.45, 4 at 2.52 and 1 at 2.65 Å) and 2 Si at 2.45 Å", "Si": "12 Ni (8 at 2.45 and 4 at 2.52 Å) [cuboctahedron]", "P": "8 Ni at 2.22 Å [PNi₈ cube]"}, "shortest_distances_of_other_pairs_Å": {"Si–Si": 3.56}, "lowest_mixture_of_other_formulas": [{"formula": "Ni6Si2P", "space_group": "P-62m", "share_of_atoms": 0.429, "formation_energy_eV_per_atom": -0.533, "structure_is_by_analogy": true}, {"formula": "Ni3P", "space_group": "I-4", "share_of_atoms": 0.381, "formation_energy_eV_per_atom": -0.438, "structure_is_from": "the Materials Project"}, {"formula": "Ni3Si", "space_group": "Pm-3m", "share_of_atoms": 0.191, "formation_energy_eV_per_atom": -0.437, "structure_is_from": "the Materials Project"}], "energy_above_that_mixture_meV_per_atom": -19}, "structure": {"cell": {"a": 3.562, "c": 6.021}, "sites": [["Ni", "1a", 0, 0, 0], ["Ni", "4i", 0, 0.5, 0.2799], ["Si", "1c", 0.5, 0.5, 0], ["P", "1b", 0, 0, 0.5]], "relaxed_in": "r²SCAN", "before_relaxation": {"source": "a calculated one from the Alexandria database", "space_group": "P4/mmm", "cell": {"a": 3.602, "c": 6.073}, "sites": [["Ni", "1a", 0, 0, 0], ["Ni", "4i", 0, 0.5, 0.2807], ["Si", "1c", 0.5, 0.5, 0], ["P", "1b", 0, 0, 0.5]]}}, "notes_on_the_results": {"notes": ["The relaxed crystal is itself among the listed phases, one from Alexandria.", "No lower state came from starting with parallel spins."]}, "run_times": {"relaxation_and_ground_state": ["The learned potential PET-OMat, first guess at the structure, which DFT may not use (7 atoms): 7 s on 4 vCPUs (Intel Xeon).", "r²SCAN single point, 5 runs (7 atoms): from 9 s (128 k-points, spin-polarised) to 14 s (1,152 k-points) on 4 vCPUs (AMD EPYC), summing to 55 s.", "r²SCAN relaxation (7 atoms, 486 k-points, 6 steps): 14 s on 4 vCPUs (AMD EPYC).", "r²SCAN relaxation (7 atoms, 1,152 k-points, 4 steps): 8 s on 16 vCPUs (AMD EPYC).", "r²SCAN single point with band energies (7 atoms, 576 k-points, bands at 260 k-points): 20 s on 4 vCPUs (AMD EPYC).", "Together these used 8.5 vCPU-minutes."]}}